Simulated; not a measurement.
{"formula": "HfI4", "space_group": "C2/c", "property": "point defect", "of": {"defect": "interstitial Li"}, "method": {"name": "HSE06 supercell at one k-point, with the atoms held where r²SCAN+rVV10 left them after a search in PBEsol, and corrected for its size", "program": "VASP 6.6.1, with our DFT code for the band gap and the permittivities, and pydefect 0.10.1 for the correction"}, "notes": ["Charges from +1 to −1 were calculated, in a supercell of 60 atoms whose images lie 11.8 Å apart. There, at one mean-value k-point, away from Γ, VASP relaxed ten defect structures with PBEsol, and then, with r²SCAN+rVV10, the best at each charge that the defect held. A relaxation stops, often at its first step in the second functional, once it is predicted to gain under 4 meV more in the first or 8 meV in the second, and that gain is counted. One that runs out of steps may have up to 50 meV left. The size correction (after Kumagai and Oba) uses a static permittivity of 5.5 to 9.0 by axis.", "Only its likeliest places were calculated, so a lower one may have been missed. Only the nearest neighbours are listed, so longer bonds may be left out.", "The remaining notes are on the crystal's structure and ground state.", "The gap of a halide in r²SCAN+rVV10 is typically 25 to 35% too narrow, by our tests.", "With spin–orbit coupling a gap in r²SCAN+rVV10 is usually too narrow, so it needn't be nearer the real one than the gap without."], "caution": "Some of these results are doubtful; see the notes after them.", "values": {"host_band_gap_eV": 2.86, "stable_charges": [1, 0], "further_charges_may_be_stable": true, "transition_levels": [{"charges": "+1/0", "above_valence_band_eV": 2.27, "below_conduction_band_eV": 0.59}]}, "structure": {"cell": {"a": 11.801, "b": 11.813, "c": 12.918, "beta": 116.36}, "sites": [["Hf", "8f", 0.0772, 0.1385, 0.1248], ["I", "8f", 0.0535, 0.3658, 0.115], ["I", "8f", 0.0633, 0.1161, 0.6201], ["I", "8f", 0.1742, 0.1172, 0.37], ["I", "8f", 0.1898, 0.3759, 0.8645]], "relaxed_in": "r²SCAN+rVV10", "starting_structure": "a measured one from the Crystallography Open Database"}, "ground_state": {"method": "r²SCAN+rVV10", "program": "our DFT code", "energy_above_hull_meV_per_atom": 0, "magnetic_order": "none"}, "notes_on_the_results": {"notes": ["VASP then ran HSE06 on three of the defect's structures and on the perfect cell, with the atoms held. Those are the states that were stable in r²SCAN or might become so, and the hybrid hasn't tested any other charge. The valence-band top is the perfect cell's highest level, moved by r²SCAN's step from its k-point to the true top, and the gap of 2.9 eV is HSE06's by our DFT code. These values leave out spin–orbit coupling, which narrows the ground state's gap by 0.28 eV.", "As the Fermi level rises through the gap, the defect's charge goes from +1 to 0. (+1/0) lies 2.27 eV above the valence-band top and 0.59 eV below the conduction-band bottom. No negative state was found to be stable in the gap (but no starting structure put a second electron into the first one's distortion).", "Counting from the valence-band top, the study from r²SCAN+rVV10's energies, in the same gap, has (+1/0) at 2.13 eV. That study's energy at a charge of 0 isn't plain r²SCAN's, whose self-interaction tends to spread a carrier. The trapped electron's energy is taken from its orbital, as calculated in the same structure without that carrier.", "At a charge of +1, it has 6 I at 2.89 to 3.12 Å. At a charge of 0, with one unpaired electron and 91% of the atoms' spin on two Hf, it has 6 I at 2.74 to 3.32 Å.", "With self-interaction taken out, the study in r²SCAN traps an electron 0.73 eV from the conduction-band bottom, at a charge of 0. Methods can differ by half an eV or more on such a carrier, even on one structure.", "HSE06 often makes so wide a gap too narrow, by a few tenths of an eV or, in the widest, by over 2 eV, so levels may lie further from one edge or both than is given, and one just inside the true gap may be missed.", "The remaining notes are on the crystal's structure and ground state.", "The ground state's band edges weren't searched for again with spin–orbit coupling, so its gap with that may be too wide."], "on_the_method": {"known_error": "This sort of defect wasn't checked systematically, but donors' levels deeper than 0.1 eV were 0.3 eV from measured ones on average, and anion vacancies' 0.5 eV."}}, "run_times": {"this_property": ["Our DFT code, r²SCAN single point (20 atoms, 12 k-points): 16 s on 4 vCPUs (AMD EPYC).", "Our DFT code, r²SCAN single point (20 atoms, 75 k-points): 20 s on 16 vCPUs (AMD EPYC).", "Our DFT code, r²SCAN single point with band energies, 2 runs (20 atoms): 16 s (30 k-points, bands at 4 k-points) and 37 s (12 k-points, bands at 42 k-points) on 16 vCPUs.", "Our DFT code, r²SCAN single point with band energies (20 atoms, 12 k-points, bands at 5 k-points): 25 s on 4 vCPUs (AMD EPYC).", "Our DFT code, HSE06 single point with band energies (20 atoms, 12 k-points, bands at 1 k-point): 6.4 min on 32 vCPUs (Intel Xeon).", "Our DFT code, r²SCAN DFPT Γ-point phonons, permittivity and Born charges with their ground state (20 atoms, 24 k-points, further k-points of its own for the field's response): 4.4 min on 16 vCPUs (Intel Xeon).", "pydefect, finite-size charge corrections, 19 runs: 2 to 4 s each on 4 vCPUs, summing to 49 s.", "Its runs, timed or not, include those on the perfect crystal, and the semilocal search for the defect's structures."]}}